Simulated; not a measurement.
{"series": "Responses to fields and strains: Al0.75Sc0.25N with 3 X on cation sites and 1 cation vacancy, in a cell of 48 formula units, as a film at +1% strain", "what_changes": "the element X", "about": "These values are gathered from the members' own records, and the series may have further members that aren't given here. A pair of members is compared in the methods that have both. The methods disagree on it if two put it in opposite orders, each by more than any stated margin, and it's otherwise too close to tell if one is within that margin. Signs are counted likewise. A percentage is null where the mean size is within the margin. Agreement between methods doesn't show that they're right.", "quantities": [{"quantity": "the wurtzite phase's static permittivity along c", "methods_and_checks": ["DFT, for one domain at 0 K, from structures that the learned potential PET-MAD proposed. Each functional has its own relaxations. Against measurements, the static permittivity of stress-free cells in r²SCAN+rVV10 had errors of −35 to +15% (9 values) in AlN and its alloys."], "members": [{"member": "Hf", "r²SCAN+rVV10": 15.57, "r²SCAN": 15.63, "PBEsol": 17.09, "LDA": 16.85}, {"member": "Zr", "r²SCAN+rVV10": 15.76, "r²SCAN": 15.83, "PBEsol": 17.29, "LDA": 16.99}, {"member": "Si", "r²SCAN+rVV10": 12.83, "r²SCAN": 12.77, "PBEsol": 13.83, "LDA": 13.63}], "agreement": {"margin": 0.05, "all methods": {"on_each_member's_sign": {"agree": 3, "disagree": 0}, "on_each_pair's_order": {"agree": 3, "disagree": 0}}, "r²SCAN against r²SCAN+rVV10": {"on_each_member's_sign": {"agree": 3, "disagree": 0}, "on_each_pair's_order": {"agree": 3, "disagree": 0}, "mean_difference": 0.0233, "mean_absolute_difference_as_percent_of_the_mean_size": 0.4, "mean_absolute_difference_in_changes_between_members_as_percent_of_their_mean_size": 4.4}, "PBEsol against r²SCAN+rVV10": {"on_each_member's_sign": {"agree": 3, "disagree": 0}, "on_each_pair's_order": {"agree": 3, "disagree": 0}, "mean_difference": 1.35, "mean_absolute_difference_as_percent_of_the_mean_size": 9.2, "mean_absolute_difference_in_changes_between_members_as_percent_of_their_mean_size": 18.1}, "LDA against r²SCAN+rVV10": {"on_each_member's_sign": {"agree": 3, "disagree": 0}, "on_each_pair's_order": {"agree": 3, "disagree": 0}, "mean_difference": 1.1, "mean_absolute_difference_as_percent_of_the_mean_size": 7.5, "mean_absolute_difference_in_changes_between_members_as_percent_of_their_mean_size": 16.4}}}, {"quantity": "the wurtzite phase's e33, in C/m²", "methods_and_checks": ["DFT, for one domain at 0 K, from structures that the learned potential PET-MAD proposed. Each functional has its own relaxations. Against measurements, the constants e of stress-free cells in r²SCAN+rVV10 had errors of −13 to +24% (14 values) in AlN and its alloys."], "members": [{"member": "Hf", "r²SCAN+rVV10": 2.97, "r²SCAN": 2.89, "PBEsol": 3.28, "LDA": 3.43}, {"member": "Zr", "r²SCAN+rVV10": 2.93, "r²SCAN": 2.86, "PBEsol": 3.25, "LDA": 3.39}, {"member": "Si", "r²SCAN+rVV10": 2.52, "r²SCAN": 2.43, "PBEsol": 2.69, "LDA": 2.82}], "agreement": {"margin": 0.015, "all methods": {"on_each_member's_sign": {"agree": 3, "disagree": 0}, "on_each_pair's_order": {"agree": 3, "disagree": 0}}, "r²SCAN against r²SCAN+rVV10": {"on_each_member's_sign": {"agree": 3, "disagree": 0}, "on_each_pair's_order": {"agree": 3, "disagree": 0}, "mean_difference": -0.08, "mean_absolute_difference_as_percent_of_the_mean_size": 2.9, "mean_absolute_difference_in_changes_between_members_as_percent_of_their_mean_size": 4.4}, "PBEsol against r²SCAN+rVV10": {"on_each_member's_sign": {"agree": 3, "disagree": 0}, "on_each_pair's_order": {"agree": 3, "disagree": 0}, "mean_difference": 0.267, "mean_absolute_difference_as_percent_of_the_mean_size": 9.5, "mean_absolute_difference_in_changes_between_members_as_percent_of_their_mean_size": 33.3}, "LDA against r²SCAN+rVV10": {"on_each_member's_sign": {"agree": 3, "disagree": 0}, "on_each_pair's_order": {"agree": 3, "disagree": 0}, "mean_difference": 0.407, "mean_absolute_difference_as_percent_of_the_mean_size": 14.5, "mean_absolute_difference_in_changes_between_members_as_percent_of_their_mean_size": 35.6}}}, {"quantity": "the wurtzite phase's d33 with its plane clamped, in pm/V", "methods_and_checks": ["DFT, for one domain at 0 K, from structures that the learned potential PET-MAD proposed. Each functional has its own relaxations. Against measurements, the constants d of stress-free cells in r²SCAN+rVV10 had errors of −22 to +28% (9 values) in AlN and its alloys."], "members": [{"member": "Hf", "r²SCAN+rVV10": 14.84, "r²SCAN": 14.34, "PBEsol": 19.38, "LDA": 19.88}, {"member": "Zr", "r²SCAN+rVV10": 14.57, "r²SCAN": 14.11, "PBEsol": 19.05, "LDA": 19.45}, {"member": "Si", "r²SCAN+rVV10": 11.56, "r²SCAN": 11.0, "PBEsol": 14.04, "LDA": 14.35}], "agreement": {"margin": 0.05, "all methods": {"on_each_member's_sign": {"agree": 3, "disagree": 0}, "on_each_pair's_order": {"agree": 3, "disagree": 0}}, "r²SCAN against r²SCAN+rVV10": {"on_each_member's_sign": {"agree": 3, "disagree": 0}, "on_each_pair's_order": {"agree": 3, "disagree": 0}, "mean_difference": -0.507, "mean_absolute_difference_as_percent_of_the_mean_size": 3.7, "mean_absolute_difference_in_changes_between_members_as_percent_of_their_mean_size": 3.0}, "PBEsol against r²SCAN+rVV10": {"on_each_member's_sign": {"agree": 3, "disagree": 0}, "on_each_pair's_order": {"agree": 3, "disagree": 0}, "mean_difference": 3.83, "mean_absolute_difference_as_percent_of_the_mean_size": 28.1, "mean_absolute_difference_in_changes_between_members_as_percent_of_their_mean_size": 62.8}, "LDA against r²SCAN+rVV10": {"on_each_member's_sign": {"agree": 3, "disagree": 0}, "on_each_pair's_order": {"agree": 3, "disagree": 0}, "mean_difference": 4.24, "mean_absolute_difference_as_percent_of_the_mean_size": 31.0, "mean_absolute_difference_in_changes_between_members_as_percent_of_their_mean_size": 68.6}}}, {"quantity": "the wurtzite phase's thickness coupling kt², in %", "methods_and_checks": ["DFT, for one domain at 0 K, from structures that the learned potential PET-MAD proposed. Each functional has its own relaxations. Against measurements, the coupling of stress-free cells in r²SCAN+rVV10 had errors of −4 to +94% (7 values) in AlN and its alloys."], "members": [{"member": "Hf", "r²SCAN+rVV10": 24.2, "r²SCAN": 23.0, "PBEsol": 29.6, "LDA": 31.4}, {"member": "Zr", "r²SCAN+rVV10": 23.4, "r²SCAN": 22.3, "PBEsol": 28.8, "LDA": 30.5}, {"member": "Si", "r²SCAN+rVV10": 20.4, "r²SCAN": 19.1, "PBEsol": 23.6, "LDA": 25.1}], "agreement": {"margin": 0.15, "all methods": {"on_each_member's_sign": {"agree": 3, "disagree": 0}, "on_each_pair's_order": {"agree": 3, "disagree": 0}}, "r²SCAN against r²SCAN+rVV10": {"on_each_member's_sign": {"agree": 3, "disagree": 0}, "on_each_pair's_order": {"agree": 3, "disagree": 0}, "mean_difference": -1.2, "mean_absolute_difference_as_percent_of_the_mean_size": 5.3, "mean_absolute_difference_in_changes_between_members_as_percent_of_their_mean_size": 5.3}, "PBEsol against r²SCAN+rVV10": {"on_each_member's_sign": {"agree": 3, "disagree": 0}, "on_each_pair's_order": {"agree": 3, "disagree": 0}, "mean_difference": 4.67, "mean_absolute_difference_as_percent_of_the_mean_size": 20.6, "mean_absolute_difference_in_changes_between_members_as_percent_of_their_mean_size": 57.9}, "LDA against r²SCAN+rVV10": {"on_each_member's_sign": {"agree": 3, "disagree": 0}, "on_each_pair's_order": {"agree": 3, "disagree": 0}, "mean_difference": 6.33, "mean_absolute_difference_as_percent_of_the_mean_size": 27.9, "mean_absolute_difference_in_changes_between_members_as_percent_of_their_mean_size": 65.8}}}, {"quantity": "the wurtzite phase's C33, in GPa", "methods_and_checks": ["DFT, for one domain at 0 K, from structures that the learned potential PET-MAD proposed. Each functional has its own relaxations. Against measurements, the stiffness of stress-free cells in r²SCAN+rVV10 had errors of −16 to +14% (19 values) in AlN and its alloys."], "members": [{"member": "Hf", "r²SCAN+rVV10": 200.0, "r²SCAN": 202.0, "PBEsol": 169.0, "LDA": 173.0}, {"member": "Zr", "r²SCAN+rVV10": 201.0, "r²SCAN": 203.0, "PBEsol": 170.0, "LDA": 174.0}, {"member": "Si", "r²SCAN+rVV10": 218.0, "r²SCAN": 221.0, "PBEsol": 192.0, "LDA": 197.0}], "agreement": {"margin": 1.5, "all methods": {"on_each_member's_sign": {"agree": 3, "disagree": 0}, "on_each_pair's_order": {"agree": 2, "disagree": 0, "too_close_to_tell": 1}}, "r²SCAN against r²SCAN+rVV10": {"on_each_member's_sign": {"agree": 3, "disagree": 0}, "on_each_pair's_order": {"agree": 2, "disagree": 0, "too_close_to_tell": 1}, "mean_difference": 2.33, "mean_absolute_difference_as_percent_of_the_mean_size": 1.1, "mean_absolute_difference_in_changes_between_members_as_percent_of_their_mean_size": 5.6}, "PBEsol against r²SCAN+rVV10": {"on_each_member's_sign": {"agree": 3, "disagree": 0}, "on_each_pair's_order": {"agree": 2, "disagree": 0, "too_close_to_tell": 1}, "mean_difference": -29.3, "mean_absolute_difference_as_percent_of_the_mean_size": 14.2, "mean_absolute_difference_in_changes_between_members_as_percent_of_their_mean_size": 27.8}, "LDA against r²SCAN+rVV10": {"on_each_member's_sign": {"agree": 3, "disagree": 0}, "on_each_pair's_order": {"agree": 2, "disagree": 0, "too_close_to_tell": 1}, "mean_difference": -25.0, "mean_absolute_difference_as_percent_of_the_mean_size": 12.1, "mean_absolute_difference_in_changes_between_members_as_percent_of_their_mean_size": 33.3}}}]}